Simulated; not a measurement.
{"formula": "NaAuS4O14", "space_group": "P2_1/c", "property": "band gap under pressure", "method": {"name": "r²SCAN, from cells of slightly less and more volume with the shape and atoms relaxed, at 0 K", "program": "dft", "known_error": "In our tests of r²SCAN on nine mostly stiff crystals without moments, the gap's dE/d ln V was on average 1.0 eV from the measured one and its dE/dP 7 meV per GPa, though a soft crystal's error per GPa can be many times that."}, "notes": ["The slopes leave out spin–orbit coupling, which can change them.", "The remaining notes are on the crystal's structure and ground state.", "In our tests on compounds of Rh, Ir, Pd, Pt or Au with oxygen or a halogen, the gap in r²SCAN was typically 30 to 50% narrower than HSE06's, which may itself be too wide."], "caution": "Some of these results are doubtful; see the notes after them.", "structure": {"cell": {"a": 5.423, "b": 12.017, "c": 9.883, "beta": 113.67}, "sites": [["Na", "2a", 0, 0, 0], ["Au", "2d", 0.5, 0, 0.5], ["S", "4e", 0.2857, 0.0357, 0.7403], ["S", "4e", 0.351, 0.2259, 0.5821], ["O", "4e", 0.0714, 0.0015, 0.7795], ["O", "4e", 0.1853, 0.1559, 0.6635], ["O", "4e", 0.1813, 0.1805, 0.0233], ["O", "4e", 0.2765, 0.538, 0.1128], ["O", "4e", 0.3229, 0.1497, 0.4529], ["O", "4e", 0.3784, 0.7387, 0.8148], ["O", "4e", 0.4493, 0.5481, 0.6482]], "relaxed_in": "r²SCAN", "starting_structure": "a measured one from the Crystallography Open Database"}, "values": {"gap_slope_with_pressure_meV_per_GPa": -25.6, "gap_slope_with_log_volume_eV": 0.4, "least_direct_gap_slope_with_log_volume_eV": 0.4, "hydrostatic_bulk_modulus_GPa": 15.6}, "ground_state": {"method": "r²SCAN", "program": "dft", "energy_above_hull_meV_per_atom": 0, "band_gap_eV": 2.4, "band_gap_with_spin_orbit_eV": 2.42, "magnetic_order": "none"}, "notes_on_the_results": {"notes": ["With 2% less and more volume (steps of 0.02 in ln V), and the shape and atoms relaxed, the pressure changes by +0.34 and −0.28 GPa, which is a bulk modulus of 15.6 GPa. Each 1% of volume changes a by 0.40%, b by 0.15% and c by 0.31%, and the angles too.", "The r²SCAN gap changes by −8 meV when squeezed and by +8 meV when stretched, so dE/d ln V is 0.40 eV and dE/dP is −25.6 meV per GPa.", "The gap stays direct, so the least direct gap has nearly the same slope.", "A slope of under 1 eV in the volume is within the method's error, so even its sign is unsure."]}, "run_times": {"this_property": ["r²SCAN relaxation in a fixed cell, 7 runs (40 atoms, 72 k-points): from 33 s (2 steps) to 1.7 min (9 steps) on 16 vCPUs, summing to 7.4 min.", "r²SCAN single point with band energies, 3 runs (40 atoms, 20 k-points, bands at 34 k-points): 12 to 20 s each on 16 vCPUs (AMD EPYC), summing to 45 s.", "Together these used 2.2 vCPU-hours."]}}